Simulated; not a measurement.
{"subject": "Segregation of N as an interstitial to the coincidence interface of tetragonal MoSi2(110) with N-terminated WC-type TaN(0001)", "series": ["Guests as interstitials at the coincidence interface of tetragonal MoSi2(110) with N-terminated WC-type TaN(0001), in which the guest changes", "N as an interstitial at the interfaces of MoSi2 (C11b), in which the other material or the faces that meet changes"], "method": "Plane-wave PAW r²SCAN, at a cutoff of 510 eV, with no spin–orbit coupling, zero-point energy or entropy. The periodic cell has 141 sites and one guest for every 0.71 nm² of the interface, 9.0 Å from its images. Its size is fixed, and its second interface, whose atoms are held, is 14.3 Å away across the MoSi2. The learned potential PET-MAD proposed forms at the interface from 66 starts. r²SCAN relaxed 6 of those forms, mostly the likeliest to be lowest. The perfect crystal, in a cell of 81 sites, was searched likewise. The potential also started the guest on the host's sites, with that atom pushed into a hole or onto the face, and in further holes. Forms that DFT found lower from those are included. Throughout, the perfect crystal included, the guest is an added atom. It may prefer another sort of site, which isn't compared here. A guest beside a vacancy wasn't tried, and a large one may lie lower there. Nor was it tried on the sites of the TaN or inside that, where it may lie lower. Relaxations ran to 0.015 eV/Å, looser than the program's default, on 6 k-points with a Gaussian smearing of 0.25 eV. Each energy is a single point on 33 k-points, at a smearing of 0.15 eV, with a search for lower electronic states, extrapolated to no smearing. In those the program solves a few k-points and interpolates to the rest, which isn't its default, and the search's trials take a coarser mesh. The other cells' meshes are about as dense. The other methods are such single points on r²SCAN's lowest structures, scaled to their own volume of MoSi2: PBEsol (480 eV, lengths × 0.9978) and RPBE (480 eV, lengths × 1.0101). Neighbours are an element's atoms up to 1.25 times as far as its nearest. A segregation energy is a form's energy less that of the guest's lowest form in the perfect crystal, so a negative one means that the interface binds it. The perfect crystal's lowest form was also relaxed in r²SCAN in a cell of 432 sites. That changes its lowest energy by -0.02 eV in r²SCAN, -0.02 eV in PBEsol and -0.03 eV in RPBE, and the segregation energies count from there. Whether the guest would dissolve or precipitate isn't tested.", "known_errors": "In our tests on 6 cases at interfaces, twice the area moved the lowest segregation energy by 0.04 eV on average (8% of the mean size, and at most 0.11 eV), and the change in the work of separation by 0.07 eV on average (8% of the mean size, and at most 0.18 eV). Harder searches on other potentials found a form over 0.05 eV lower, in the bulk or at the interface, in none of 20 random cases, and on the faces in 4 of 20. None of those tests had a compound wire or SiO2. An added guest in a conducting compound has many forms. In MoSi2 and WSi2 a defect's energy can converge slowly with the cell's size. So a weak binding's sign may differ at a lower coverage. ", "lab_check": "Too few measurements could be compared to pass or fail our segregation energies at interfaces. Against the only one, a loosely measured enthalpy at Al's interface with Al₂O₃, r²SCAN bound the guest too weakly, by 57% of the measured size.", "clean_interface": {"method": "r²SCAN", "surface_cells_of_wire_and_partner": [4, 9], "angle_between_their_shortest_lattice_vectors_deg": 0.1, "wire_strain_percent": 0, "partner_principal_strains_percent": [2.8, 2.5], "wire_thickness_A": 14.3, "partner_thickness_A": 10.6, "wire_atoms_in_a_full_layer": 12, "wire_atoms_added_at_the_interface": 6, "wires_outer_layers": [{"atoms": 6, "spacing_from_the_partners_first_layer_A": 1.35}, {"atoms": 12, "spacing_from_the_partners_first_layer_A": 3.45}], "pairs_across_the_interface": {"Mo-N": {"shortest_A": 2.06, "within_2.7_A": {"pairs_per_nm2": 8.5, "mean_A": 2.26}}, "Mo-Ta": {"shortest_A": 2.85, "within_3.89_A": {"pairs_per_nm2": 7.1, "mean_A": 3.18}}, "Si-N": {"shortest_A": 1.71, "within_2.18_A": {"pairs_per_nm2": 9.9, "mean_A": 1.8}}, "Si-Ta": {"shortest_A": 2.56, "within_3.37_A": {"pairs_per_nm2": 7.1, "mean_A": 2.83}}}, "work_of_separation_J_m2": 3.42, "parted_face": "The faces keep the interface's own arrangement or number of atoms, so they aren't both perfect.", "work_of_adhesion_against_a_perfect_face_J_m2": 2.63, "work_of_parting_one_layer_within_the_wire_J_m2": 4.0, "found_by": "learned potentials' searches over translations and the number of the wire's formula units, with the lowest forms relaxed in r²SCAN. The orientation and termination were chosen, and the interface was kept sharp.", "antisites": "The clean interface already has Si near a site of the crystal's Mo (0.3 Å from the plane). Sites here are named by their atoms in the clean cell. So a guest or vacancy in such an atom's place is really on the other sublattice, and its binding includes that antisite's removal, while the other element in its place restores the crystal's order."}, "in_the_perfect_crystal": [{"form": "interstitial", "r²SCAN": {"nearest_site_of_the_clean_cell_A": 1.64, "guest_to_neighbours_A": {"Si": [1.75, 1.75], "Mo": [2.05, 2.05]}, "guest_Voronoi_volume_A3": 8.5, "largest_move_of_the_host_A": 0.2, "guest_Bader_charge_e": -2.16}}, {"form": "interstitial", "r²SCAN": {"nearest_site_of_the_clean_cell_A": 1.41, "guest_to_neighbours_A": {"Si": [1.72, 1.72], "Mo": [1.97, 2.35, 2.35]}, "guest_Voronoi_volume_A3": 9.6, "largest_move_of_the_host_A": 0.39, "guest_Bader_charge_e": -2.12, "above_the_lowest_eV": 0.49}}], "at_the_interface": [{"form": "interstitial, 0.8 Å from the plane", "such_places_per_nm2": 1.41, "r²SCAN": {"nearest_site_of_the_clean_cell_A": 1.43, "guest_to_neighbours_A": {"Si": [1.72, 1.76, 1.78], "Mo": [2.34]}, "guest_Voronoi_volume_A3": 10.4, "largest_move_of_the_host_A": 1.02, "guest_Bader_charge_e": -2.35, "segregation_energy_eV": -3.65}}, {"form": "interstitial, 0.3 Å from the plane", "such_places_per_nm2": 1.41, "r²SCAN": {"nearest_site_of_the_clean_cell_A": 1.66, "guest_to_neighbours_A": {"Si": [1.73], "Mo": [1.99, 2.03, 2.05], "N": [2.35, 2.56]}, "guest_Voronoi_volume_A3": 10.2, "largest_move_of_the_host_A": 0.25, "guest_Bader_charge_e": -1.62, "segregation_energy_eV": -3.38}}, {"form": "interstitial, 0.8 Å from the plane", "such_places_per_nm2": 1.41, "r²SCAN": {"nearest_site_of_the_clean_cell_A": 1.41, "guest_to_neighbours_A": {"Si": [1.73, 1.83], "Mo": [2.11, 2.23]}, "guest_Voronoi_volume_A3": 10.6, "largest_move_of_the_host_A": 0.51, "guest_Bader_charge_e": -2.04, "segregation_energy_eV": -3.36}}, {"form": "interstitial, 0.7 Å from the plane", "such_places_per_nm2": 1.41, "r²SCAN": {"nearest_site_of_the_clean_cell_A": 1.3, "guest_to_neighbours_A": {"Si": [1.72, 1.81], "Mo": [2.14, 2.2]}, "guest_Voronoi_volume_A3": 10.8, "largest_move_of_the_host_A": 0.6, "guest_Bader_charge_e": -2.04, "segregation_energy_eV": -3.35}}, {"form": "interstitial, 1.0 Å from the plane", "such_places_per_nm2": 1.41, "r²SCAN": {"nearest_site_of_the_clean_cell_A": 1.02, "guest_to_neighbours_A": {"Si": [1.69, 1.86, 1.9], "Mo": [2.15]}, "guest_Voronoi_volume_A3": 12.3, "largest_move_of_the_host_A": 0.69, "guest_Bader_charge_e": -2.31, "segregation_energy_eV": -3.25}}, {"form": "interstitial, 0.8 Å from the plane", "such_places_per_nm2": 1.41, "r²SCAN": {"nearest_site_of_the_clean_cell_A": 1.53, "guest_to_neighbours_A": {"Si": [1.73, 1.76, 1.8], "Mo": [2.32]}, "guest_Voronoi_volume_A3": 10.4, "largest_move_of_the_host_A": 1.41, "guest_Bader_charge_e": -2.35, "segregation_energy_eV": -3.24}}], "lowest_form": {"segregation_energy_eV": {"r²SCAN": -3.65, "PBEsol": -3.32, "RPBE": -3.3}, "agreement": "The methods agree on the sign. In r²SCAN, PBEsol and RPBE the interface binds the guest. They span 0.35 eV, or 10% of the largest."}, "cohesion": {"method": "The cell is parted between its two materials by 13 Å of vacuum, with a dipole correction, and relaxed. The change in the work of separation is the guest's energy on the faces less that in its lowest form at the interface (Rice and Wang's measure), so a positive one strengthens it and a negative one embrittles it. This is ideal brittle parting, with no plasticity, and it matters only as far as the guest gathers there. r²SCAN relaxed 5 of the potential's forms on the faces. The two materials stay joined at the cell's second interface.", "lab_check": "This sort missed its lab check, of the sign of a guest's effect on adhesion. With the guest in the lowest form that counted on either face, r²SCAN (in some cases r²SCAN+rVV10) had the right sign in 12 of 13 cases where it lowers a measured adhesion, and in 6 of 11 where it raises one (3 of 11 before we found values on oxides' faces unsound, and stopped counting them). With the guest kept on the wire's face those were 9 of 13 and 9 of 11. Most of the measurements are loose, and a bare face can be far more reactive than a real one.", "doubts": ["Some of these results are doubtful; see the notes after them."], "with_the_guest_on_the_face_of_the_wire": {"form": "added, 0.2 Å beneath the outermost plane of the face of MoSi2", "r²SCAN": {"guest_to_neighbours_A": {"Mo": [1.87, 1.95, 2.09]}, "largest_move_of_the_host_A": 0.21, "guest_Bader_charge_e": -1.2, "change_in_work_function_eV": -0.04, "segregation_energy_eV": -5.09}, "change_in_work_of_separation_eV_per_guest": {"r²SCAN": -1.44, "PBEsol": -1.47, "RPBE": -1.48}, "at_this_coverage": {"r²SCAN": {"J_m2": -0.33, "percent_of_the_clean_work": -9.5}}, "agreement": "The methods agree on the sign. In r²SCAN, PBEsol and RPBE it lowers the work of separation of the interface. They span 0.04 eV, or 3% of the largest."}, "with_the_guest_on_the_face_of_the_other_material": {"form": "added, 1.9 Å beyond the outermost plane of the face of TaN", "r²SCAN": {"guest_to_neighbours_A": {"N": [1.11]}, "largest_move_of_the_host_A": 1.15, "guest_Bader_charge_e": 0.14, "change_in_work_function_eV": -0.33, "segregation_energy_eV": -1.92}, "change_in_work_of_separation_eV_per_guest": {"r²SCAN": 1.73, "PBEsol": 1.88, "RPBE": 1.31}, "at_this_coverage": {"r²SCAN": {"J_m2": 0.39, "percent_of_the_clean_work": 11.4}}, "agreement": "The methods agree on the sign. In r²SCAN, PBEsol and RPBE it raises the work of this parting, which isn't the easiest. They span 0.57 eV, or 30% of the largest."}, "notes_on_the_results": {"doubts": ["Relaxed again without the guest, the host of the form on the MoSi2 ends in another form, 0.56 eV below the clean parted cell in r²SCAN. The guest's energies there count from that host. If it takes that form only once the guest has gone, they're too high by as much.", "In r²SCAN, on the faces, the cell without the guest is magnetic, which may be an artefact.", "So its faces are metastable, and the value of a guest that disturbs them is unsure by up to about 0.9 eV."]}}, "structure": {"about": "The lowest form at the interface, relaxed in r²SCAN, in Å, from the guest outwards. The interface is normal to z.", "cell": [[9.035, 0.0, 0.0], [4.496, 7.837, 0.0], [0.503, -0.389, 24.841]], "atoms": "N 0.00 0.00 0.00; Si -1.55 0.49 0.57; Si 1.49 0.72 0.59; Si -0.09 0.83 -1.57; Mo -0.12 -1.87 -1.41; N 1.59 0.05 2.15; N -1.53 0.04 2.20; Si 2.27 -0.71 -1.46; Si -2.42 -0.75 -1.45; Mo 2.18 1.93 -1.43; Si 0.38 -3.20 0.60; Mo -2.37 1.88 -1.35; N 0.05 -2.58 2.17; N -0.04 2.65 2.13; Si -0.02 3.24 -1.20; Ta 0.04 -0.84 3.38; Mo -1.25 0.01 -3.63; Si 1.01 -1.31 -3.60; Si 2.13 -3.18 -1.18; Mo -1.71 3.50 0.96; Si 1.08 1.32 -3.66; Ta 1.56 1.83 3.34; Ta -1.46 1.79 3.42; Si -2.40 -3.28 -1.28; N -3.12 -2.47 2.13; Si -1.25 2.62 -3.56; Si -1.24 -2.60 -3.58; Ta -2.96 -0.83 3.43; Ta 3.02 -0.80 3.40; Si 4.44 0.55 -1.26; N 3.18 2.63 2.15; Si -4.42 -1.68 1.17; Mo 3.30 -0.01 -3.62; N -4.48 -0.07 2.08; Ta -1.51 -3.43 3.33; N -1.45 0.04 4.86; N 1.55 0.05 4.83; Ta 1.60 -3.40 3.42; Si -3.49 1.31 -3.57; Mo 4.68 2.12 0.67; Mo -4.61 -2.01 -1.36; Si -3.51 -1.34 -3.63; Mo 1.01 3.91 -3.61; N 0.04 -2.58 4.83; N 0.03 2.65 4.87; Si 3.29 2.61 -3.62; Si 4.26 3.39 -1.39; Si -0.12 0.64 -5.88; Ta 4.54 1.73 3.44; Mo -0.10 -1.97 -5.85; N -2.96 -2.57 4.86; Si 2.17 -0.66 -5.85; N 3.06 -2.57 4.88; N 3.04 2.67 4.84; Ta 0.05 -0.82 6.26; Si -2.36 -0.65 -5.87; Mo 2.16 1.96 -5.88; Ta -4.47 -3.49 3.40; Mo -2.37 1.96 -5.86; N 4.54 0.03 4.87; Ta 1.54 1.79 6.25; Ta -1.47 1.78 6.27; Si -0.10 3.27 -5.86; N -5.86 -2.52 2.09; N 6.00 2.62 2.26; Ta -2.97 -0.83 6.27; Ta 3.05 -0.83 6.27; Si 2.15 -3.28 -5.85; Si -2.37 -3.28 -5.86; Si -5.74 -2.63 -3.58; Ta -1.46 -3.44 6.25; Ta 1.55 -3.44 6.29; Si 4.41 0.65 -5.86; Mo 5.53 3.92 -3.56; Mo -4.62 -1.97 -5.87; N -1.46 0.04 7.66; N 1.55 0.05 7.68; Ta 4.55 1.79 6.27; Si 4.42 3.27 -5.86; N 0.03 2.65 7.65; N 0.04 -2.56 7.70; Mo -1.23 -0.01 -8.11; N 6.06 2.67 4.89; Si 1.01 -1.33 -8.10; Si 1.03 1.32 -8.14; Ta -4.47 -3.44 6.26; N -2.96 -2.56 7.66; Si -1.23 -2.62 -8.10; Si -1.25 2.60 -8.12; N 3.07 -2.56 7.68; N 3.06 2.66 7.66; Mo 3.28 -0.01 -8.11; N 4.56 0.04 7.66; Si -3.47 1.31 -8.12; Si -3.51 -1.33 -8.14; Mo 1.01 3.91 -8.14; Si 3.26 2.60 -8.14; Ta 0.04 -0.82 9.18; Ta -1.49 1.78 9.11; Ta 1.55 1.82 9.09; Ta -2.96 -0.80 9.11; Ta 3.06 -0.82 9.17; Ta -1.47 -3.44 9.13; Ta 1.56 -3.43 9.19; N 6.06 2.66 7.67; Si -5.73 -2.62 -8.13; Ta 4.58 1.78 9.12; Si -0.14 0.67 -10.38; N -1.48 0.05 10.31; N 1.54 0.21 10.33; Si 2.18 -0.65 -10.27; Mo -0.13 -1.98 -10.33; Mo 5.53 3.92 -8.11; Si -2.36 -0.67 -10.38; Ta -4.44 -3.44 9.09; N 0.03 2.66 10.39; N -0.06 -2.63 10.40; Mo -2.36 1.95 -10.33; Mo 2.14 1.95 -10.41; Si -0.09 3.27 -10.50; Si 2.17 -3.31 -10.38; N 3.20 -2.65 10.33; N -2.99 -2.59 10.44; N 3.01 2.65 10.44; Si -2.39 -3.29 -10.44; Si 4.38 0.63 -10.33; N 4.55 0.04 10.31; Mo -4.62 -1.97 -10.41; Si 4.40 3.27 -10.38; Si 1.49 0.73 12.04; N 6.06 2.64 10.32; Si -0.68 2.25 12.03; Mo -0.80 -0.37 12.29; Si 1.07 -1.29 -12.31; Si -0.64 -2.96 12.10; Si -2.98 -1.75 12.09; Mo 1.51 3.51 11.98; Mo 3.83 -0.38 12.26; Si 3.74 2.24 12.09; Si -3.53 1.28 -12.39; Si -5.41 -2.96 12.04; Mo 6.03 3.45 12.30"}, "run_times": ["relaxations with the learned potential PET-MAD, which propose the guest's sites, 4 runs (81 to 141 atoms): 136 to 414 s each on 16 vCPUs (AMD EPYC, Intel Xeon).", "r²SCAN relaxation, 33 runs (81 to 142 atoms): 67 to 3,808 s each on 8 vCPUs (AMD EPYC, Intel Xeon).", "r²SCAN single point, with a search for lower electronic states, in the DFT code, 5 runs (81 to 82 atoms): 309 to 489 s each on 8 vCPUs (AMD EPYC).", "PBEsol stresses of the perfect crystal, for its lattice, in the DFT code (3 atoms): 20 s on 16 vCPUs (AMD EPYC).", "PBEsol single point, with a search for lower electronic states, in the DFT code, 4 runs (81 to 82 atoms): 178 to 201 s each on 8 vCPUs (AMD EPYC, Intel Xeon).", "RPBE stresses of the perfect crystal, for its lattice, in the DFT code (3 atoms): 19 s on 16 vCPUs (AMD EPYC).", "RPBE single point, with a search for lower electronic states, in the DFT code, 4 runs (81 to 82 atoms): 123 to 208 s each on 8 vCPUs (AMD EPYC).", "r²SCAN single point, with a search for lower electronic states, in the DFT code, 2 runs (141 atoms): 48 to 127 s each on one H200.", "r²SCAN single point, with a search for lower electronic states, in the DFT code, 6 runs (142 atoms): 543 to 1,560 s each on 16 vCPUs (AMD EPYC, Intel Xeon).", "PBEsol single point, with a search for lower electronic states, in the DFT code (142 atoms): 1,339 s on 16 vCPUs (Intel Xeon).", "PBEsol single point, with a search for lower electronic states, in the DFT code, 2 runs (141 atoms): 24 to 34 s each on one H200.", "RPBE single point, with a search for lower electronic states, in the DFT code (142 atoms): 1,717 s on 16 vCPUs (Intel Xeon).", "RPBE single point, with a search for lower electronic states, in the DFT code, 2 runs (141 atoms): 24 to 45 s each on one H200.", "r²SCAN single point, with a search for lower electronic states, in the DFT code, 7 runs (141 to 433 atoms): 74 to 183 s each on one H100.", "PBEsol single point, with a search for lower electronic states, in the DFT code, 7 runs (141 to 433 atoms): 28 to 54 s each on one H100.", "RPBE single point, with a search for lower electronic states, in the DFT code, 7 runs (141 to 433 atoms): 32 to 55 s each on one H100.", "rev-vdW-DF2 stresses of the perfect crystal, for its lattice, in the DFT code (3 atoms): 36 s on 16 vCPUs (Intel Xeon).", "rev-vdW-DF2 single point, with a search for lower electronic states, in the DFT code, 2 runs (81 to 82 atoms): 142 to 218 s each on 8 vCPUs (AMD EPYC, Intel Xeon).", "r²SCAN relaxation (433 atoms): 20 s on one H100.", "rev-vdW-DF2 single point, with a search for lower electronic states, in the DFT code, 2 runs (432 to 433 atoms): 28 to 55 s each on one H100."]}